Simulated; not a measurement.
{"formula": "BaWO4", "space_group": "P2_1/c", "property": "refractive index and optical absorption", "method": {"name": "r²SCAN by independent particles, moved to HSE06's gap, without excitons, local fields, phonons or spin–orbit coupling", "program": "dft", "known_error": "In our tests on 54 crystals with direct gaps over 1.2 eV, it missed the refractive index measured below the gap by 3% on average, while Abbe numbers were about a quarter too high, and absorption near the edge was often only half the measured."}, "notes": ["If p, d or f levels of W form a band edge, spin–orbit coupling mixes them, which can brighten a weak or forbidden transition, though not one that parity forbids.", "The onsets share the error of HSE06's gap. In our tests on 35 oxides of early transition metals to which it gave over 4 eV, HSE06's gap was always wider than the measured one, mostly an edge of absorption, by 1.0 eV on average.", "Coordinates of k are in the reciprocal axes of the conventional cell.", "The remaining notes are on the crystal's structure and ground state.", "A real form can lie above another if it is made at high pressure or temperature. DFT can also misrank two forms, as r²SCAN puts rutile above anatase, and hcp Co above bcc.", "In a wide-gap oxide of Ti, V, Nb, Ta, Mo or W, the gap in r²SCAN is typically 0 to 15% below the measured edge of absorption, by our tests."], "structure": {"cell": {"a": 7.513, "b": 7.168, "c": 14.758, "beta": 116.23}, "sites": [["Ba", "4e", -0.0002, 0.1539, 0.1574], ["Ba", "4e", 0.4969, 0.5633, 0.8536], ["W", "4e", 0.0112, 0.1563, 0.4186], ["W", "4e", 0.4269, 0.5546, 0.5838], ["O", "4e", 0.1237, 0.0736, 0.5746], ["O", "4e", 0.1437, 0.7515, 0.7056], ["O", "4e", 0.1606, 0.1358, 0.974], ["O", "4e", 0.1779, 0.0232, 0.3875], ["O", "4e", 0.2235, 0.7264, 0.5465], ["O", "4e", 0.3797, 0.0856, 0.1718], ["O", "4e", 0.374, 0.1885, 0.83], ["O", "4e", 0.4223, 0.635, 0.4464]], "relaxed_in": "r²SCAN", "starting_structure": "a calculated one from the Materials Project"}, "values": {"refractive_index_at_long_wavelengths": 2.04, "electronic_permittivity": 4.15, "refractive_index_at_589_nm": 2.08, "refractive_index_at_589_nm_by_polarisation": {"along c": 2.05, "perpendicular to the bc plane": 2.08, "along b": 2.12}, "birefringence_at_long_wavelengths": 0.069, "birefringence_at_589_nm": 0.077, "abbe_number": 32, "onset_of_direct_absorption_at_1_per_μm_eV": 5.28, "onset_above_band_gap_eV": 0.12, "onset_of_direct_absorption_at_10_per_μm_eV": 5.51, "direct_absorption_at_589_nm_per_μm": 0, "efficiency_of_an_ideal_solar_cell_0.5_μm_thick_by_direct_absorption_percent": 0.0}, "measured": ["Measured on BaWO4 (I41/a): refractive index 1.84.", "Measured on BaWO4 (tetragonal, I41/a): refractive index 1.8405 (single crystal, at 589 nm, along c, 298 K).", "Measured on BaWO4 (tetragonal, I41/a): refractive index 1.8426 (single crystal, at 589 nm, in the basal plane, 298 K).", "Measured on BaWO4 (tetragonal, I41/a): refractive index 1.84 (at 1064 nm)."], "ground_state": {"method": "r²SCAN", "program": "dft", "energy_above_hull_meV_per_atom": 35, "magnetic_order": "none"}, "notes_on_the_results": {"notes": ["Every transition is moved up by 1.06 eV, which makes the least direct gap 5.25 eV, as in HSE06. The band gap in HSE06 is 5.16 eV, and without phonons nothing is absorbed between the two.", "The transition across r²SCAN's least direct gap, at a point near k = (0.5, 0.36, 0), is weak: its Kane energy 2|p|²/m is 0.05 eV, as a mean over polarisations. The first transition at that point whose mean Kane energy is 1 eV or more lies 0.76 eV higher.", "The polarisations' onsets lie close together: their spread, from where one reaches 1 per μm to where all do, is 0.05 eV.", "Up to 12 eV, the mean ε₂, smoothed, has peaks of 6.9 at 6.6 eV and 4.9 at 10.7 eV.", "The remaining notes are on the crystal's structure and ground state.", "The crystal lies 35 meV per atom above another structure of this formula, one from the Materials Project in space group I4_1/a."]}, "run_times": {"this_property": ["HSE06 single point with band energies (48 atoms, 8 k-points, bands at 1 k-point): 42 s on 32 vCPUs (AMD EPYC).", "r²SCAN single point with independent-particle optics, 2 runs (48 atoms, 36 k-points): 49 s (1 k-point for the optics, 164 empty bands) and 22 min (229 empty bands) on 16 vCPUs (AMD EPYC).", "Together these used 6.3 vCPU-hours."]}}